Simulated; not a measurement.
{"formula": "Sc3TiO6", "space_group": "P-1", "property": "a calculation that gave no result", "of": {"calculation": "a core-hole calculation", "settings": {"element": "Ti", "functional": "hse06"}}, "method": {"name": "a core-hole calculation in HSE06, for the crystal as relaxed in r²SCAN+U (U = 1.4 eV on Ti)", "program": "dft"}, "notes": ["The remaining notes are on the crystal's structure and ground state.", "The crystal's structure is within 0.1 Å of space group R-3.", "r²SCAN+U can choose the wrong magnetic order, or give one to a crystal that really has none.", "A U can give moments to a compound with one d electron that really has none, as it does the metal SrVO₃, and VO₂, whose ions really pair.", "With a U, an order of the d orbitals can distort a crystal far more than it really does."], "caution": "The crystal's structure or ground state is in some doubt; see the notes after the results.", "structure": {"cell": {"a": 6.137, "b": 6.177, "c": 6.183, "alpha": 92.14, "beta": 92.21, "gamma": 91.6}, "sites": [["Sc", "2i", 0.0604, 0.5714, 0.7546], ["Sc", "2i", 0.2471, 0.9408, 0.4324], ["Sc", "2i", 0.4313, 0.2492, 0.9384], ["Ti", "1a", 0, 0, 0], ["Ti", "1h", 0.5, 0.5, 0.5], ["O", "2i", 0.0347, 0.9004, 0.684], ["O", "2i", 0.0985, 0.3133, 0.9634], ["O", "2i", 0.1914, 0.5869, 0.4256], ["O", "2i", 0.3105, 0.9667, 0.0961], ["O", "2i", 0.4081, 0.5748, 0.8143], ["O", "2i", 0.4253, 0.1859, 0.5923]], "relaxed_in": "r²SCAN+U (U = 1.4 eV on Ti)", "starting_structure": "a calculated one from the Alexandria database"}, "ground_state": {"method": "r²SCAN+U", "program": "dft", "energy_above_hull_meV_per_atom": 4, "magnetic_order": "ferromagnetic", "kind_of_order_is_decided_in_this_method": false}, "notes_on_the_results": {"notes": ["The DFT code gave no binding energy, since with the hole the supercell's moments or occupations changed by more than it allows for a hole.", "The remaining notes are on the crystal's structure and ground state.", "The crystal's relaxation began in space group R-3 with 20 atoms in the primitive cell, and didn't keep that symmetry.", "The magnetic order is undecided, since the lowest states are too close to rank with confidence.", "The gap depends on the order: in r²SCAN+U and on the same k-points, another state, with opposed spins and no net moment, has a gap that is 0.16 eV wider."]}, "run_times": {"this_calculation": ["HSE06 single point (20 atoms, 54 k-points, spin-polarised): 14 min on 16 vCPUs (AMD EPYC).", "PBEsol+U DFPT permittivity and Born charges with their ground state (20 atoms, 90 k-points, further k-points of its own for the field's response, spin-polarised): 5.5 min on 16 vCPUs (AMD EPYC).", "pydefect, image-charge correction: 2 s on 4 vCPUs (Intel Xeon).", "HSE06 ΔSCF core-level binding energy from a ground state and a core-hole run, with its final state rejected (40 atoms, 3×3×3 k-mesh, spin-polarised): 60 min on 32 vCPUs (AMD EPYC).", "Together these used 37 vCPU-hours."]}}